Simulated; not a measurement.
{"formula": "MnRh7", "space_group": "Fm-3m", "property": "magnetic ground state among collinear orders", "method": {"name": "r²SCAN", "program": "dft", "known_error": "On metals of V to Ni other than oxides and halides in our tests, it told rightly whether a magnet has a net moment or is an antiferromagnet in 82 of 96, made strong magnets' net moments 14% too large on average, and gave moments to 13 of 22 that have no magnetic order. Its competing phases and elements may have used any of our builds. Put on one zero, their energies agreed within 0.13 meV per atom in nine of ten, but about one magnetic run in fifty ended in another state."}, "notes": ["The moments are spins alone, and a site's is that within a sphere whose radius is about 0.4 of its atom's shortest bond.", "A label such as Rh1 counts that element's sites, in the structure's order.", "Plain r²SCAN's moments in the antiferromagnetic metals that we tested were about right where the measured ones are large, but 1 to 2 μB too high where those are about 2 μB or less. Plain r²SCAN also gives moments, small or large, to many metals that have no magnetic order."], "caution": "Some of these results are doubtful; see the notes after them.", "values": {"magnetic_order": "antiferromagnetic", "kind_of_order_is_decided_in_this_method": true, "net_moment_μB_per_formula_unit": 0.0, "site_moments_μB": {"Mn": [3.84, -3.84], "Rh1": [0.05, -0.05], "Rh2": [0.1, -0.1, 0.0]}, "list_of_orders": [{"order": "the ground state's order (spins opposed in 2/3 of the Mn–Mn pairs at 5.38 Å)", "energy_meV_per_magnetic_atom": -109}, {"order": "spins opposed in half of the Mn–Mn pairs at 5.38 Å", "energy_meV_per_magnetic_atom": -80}, {"order": "parallel spins", "energy_meV_per_magnetic_atom": 0}]}, "structure": {"cell": {"a": 7.603}, "sites": [["Mn", "4a", 0, 0, 0], ["Rh", "4b", 0.5, 0.5, 0.5], ["Rh", "24d", 0, 0.25, 0.25]], "relaxed_in": "r²SCAN", "starting_structure": "a calculated one from the Open Quantum Materials Database"}, "ground_state": {"method": "r²SCAN", "program": "dft", "energy_above_hull_meV_per_atom": 0}, "notes_on_the_results": {"notes": ["By their coarse meshes of k-points, the list's energies can be several meV off.", "Spins are opposed in 2/3 of the Mn–Mn pairs at 5.38 Å and in none at 7.60 Å. The spins form alternating (100) layers, 3.8 Å apart.", "This is the lowest state found from three collinear starts. The list's distances and energies, per Mn, are from rougher runs with fewer k-points, on the structure relaxed from parallel spins. With the two compared states relaxed and with the full k-points, this state lies 112 meV per Mn below parallel spins.", "In its magnetic order, a distortion strains the crystal by up to 0.2%, which is averaged out in the structure that is given."]}}